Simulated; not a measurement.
{"formula": "InAs", "space_group": "F-43m", "property": "point defect", "of": {"defect": "As vacancy"}, "method": {"name": "HSE06 supercell at one k-point, with the atoms relaxed from where r²SCAN+rVV10 left them after a search in PBEsol, and corrected for its size, with r²SCAN+rVV10's changes of energy in a larger supercell of 128 atoms", "program": "VASP 6.6.1, with our DFT code for the band gap and the permittivities, and pydefect 0.10.1 for the correction", "known_error": "Seven anion vacancies' levels were 0.5 eV from measured ones on average; those tests had no larger supercell and no relaxation in the hybrid."}, "notes": ["Charges from +3 to −3 were calculated, in a supercell of 54 atoms whose images lie 12.9 Å apart. There, at one mean-value k-point, away from Γ, VASP relaxed 19 defect structures with PBEsol, and then, with r²SCAN+rVV10, the best at each charge that the defect held. A relaxation stops, often at its first step in the second functional, once it is predicted to gain under 4 meV more in the first or 8 meV in the second, and that gain is counted. One that runs out of steps may have up to 50 meV left. The size correction (after Kumagai and Oba) uses a static permittivity of 14.9, from our DFT code's perturbation theory with r²SCAN. That functional gives this crystal a direct gap of only 0.15 eV, so the permittivity is a rough one, from a coarse k-mesh that avoids the points of high symmetry.", "A shallow level's depth isn't the hybrid's own, since the model takes its mass and permittivity from the study in r²SCAN."], "caution": "Some of these results are doubtful; see the notes after them.", "values": {"host_band_gap_eV": 0.43, "stable_charges": [1, 0], "transition_levels": [{"charges": "+1/0", "above_valence_band_eV": 0.43, "below_conduction_band_eV": 0.0, "kind": "shallow donor"}]}, "structure": {"cell": {"a": 6.082}, "sites": [["In", "4a", 0, 0, 0], ["As", "4c", 0.25, 0.25, 0.25]], "relaxed_in": "r²SCAN+rVV10", "starting_structure": "a measured one from the Crystallography Open Database"}, "ground_state": {"method": "r²SCAN+rVV10", "program": "our DFT code", "energy_above_hull_meV_per_atom": 0, "magnetic_order": "none"}, "notes_on_the_results": {"notes": ["VASP then relaxed the perfect cell and five of the defect's structures in HSE06, on the same lattice but without dispersion forces. The perfect cell's atoms hardly moved. The valence-band top is the perfect cell's highest level, moved by r²SCAN's step from its k-point to the true top, and the gap of 0.4 eV is HSE06's by our DFT code.", "With r²SCAN+rVV10, VASP also relaxed the states that are stable or nearly so in a larger supercell, of 128 atoms whose images lie 17.2 Å apart, and corrected them likewise. That changed their energies by +0.05 eV at +1 and +0.11 eV at 0. HSE06 wasn't run in that cell, and its energies at those charges are given the same changes.", "As the Fermi level rises through the gap, the defect's charge goes from +1 to 0. (+1/0) is shallow: no deeper state of its electron was found, and a hydrogen-like model with a calculated band mass of 0.046 free-electron masses binds it by under 0.01 eV. No negative state was found to be stable in the gap (though the crossing (+1/−1) lies only 0.41 eV inside the conduction band).", "Counting from the valence-band top, the study from r²SCAN+rVV10's energies, in the same gap, has (+1/0) shallow, under 0.01 eV from the conduction-band bottom by a hydrogen-like model.", "At a charge of +1, its 4 nearest In (at first 2.63 Å away) move by up to 0.4 Å outwards and 0.4 Å inwards.", "The defect's own relaxation in HSE06 gained 0.00 eV at +1, 0.01 eV at 0, 0.02 eV at −1, 0.01 eV at −2 and 0.01 eV at −3.", "With so narrow a gap in r²SCAN the bands are far from parabolic, so the band mass is rough, and so is a shallow level's depth.", "The remaining notes are on the crystal's structure and ground state.", "In r²SCAN+rVV10, a gap as narrow as this crystal's is often half the real one, or less."]}, "run_times": {"this_property": ["Our DFT code, r²SCAN single point, 2 runs (2 atoms): 2 s (6×6×6 k-mesh) and 6 s (9×9×9 k-mesh) on 4 vCPUs (AMD EPYC 9R45).", "Our DFT code, r²SCAN single point with band energies, 4 runs (2 atoms, 7×7×7 k-mesh): from 3 s (bands at 2 k-points) to 5 s (bands at 4 k-points) on 4 vCPUs, summing to 16 s.", "Our DFT code, HSE06 single point with band energies, 2 runs (2 atoms, 7×7×7 k-mesh): 5 s (bands at 1 k-point) and 17 s (bands at 2 k-points) on 16 vCPUs (AMD EPYC).", "Our DFT code, r²SCAN DFPT permittivity and Born charges with their ground state (2 atoms, 5×5×5 k-mesh): 16 s on 4 vCPUs (Intel Xeon Platinum 8488C).", "Our DFT code, r²SCAN DFPT Γ-point phonons with their ground state (2 atoms, 5×5×5 k-mesh): 31 s on 4 vCPUs (Intel Xeon Platinum 8259CL).", "pydefect, finite-size charge corrections, 25 runs: 2 to 5 s each on 4 vCPUs, summing to 66 s.", "Its runs, timed or not, include those on the perfect crystal, and the semilocal search for the defect's structures."]}}